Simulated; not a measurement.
{"formula": "LiYPt2Ge2", "space_group": "P-3m1", "property": "Bader charges", "method": {"name": "r²SCAN, with Bader's analysis of the density", "program": "our DFT code", "known_error": "In our tests on over 100 crystals, our DFT code's and VASP's mean charges of an element differed by 0.01 e in the median, and by about 0.3 e at most, in perchlorates, where our DFT code's match a calculation with all the electrons."}, "notes": ["A Bader charge is not an oxidation state: in a salt it's usually smaller, and in an alloy it also counts how the atoms share the space.", "Our own script averages the atoms' charges, and gives any maximum of the density on a bond between two like atoms of a non-metal or metalloid to those atoms.", "Electrons between the atoms, as in an electride, count as an atom's unless the density has a maximum there.", "The values leave out spin–orbit coupling."], "values": {"mean_charges_e": {"Li": 0.86, "Y": 1.86, "Pt": -1.44, "Ge": 0.08}, "mean_basin_volumes_Å3": {"Li": 3.2, "Y": 15.2, "Pt": 26.0, "Ge": 17.5}}, "structure": {"cell": {"a": 4.285, "c": 6.623}, "sites": [["Li", "1a", 0, 0, 0], ["Y", "1b", 0, 0, 0.5], ["Pt", "2d", "1/3", "2/3", 0.2085], ["Ge", "2d", "1/3", "2/3", 0.8038]], "relaxed_in": "r²SCAN", "starting_structure": "a calculated one from the Alexandria database"}, "ground_state": {"method": "r²SCAN", "program": "our DFT code", "energy_above_hull_meV_per_atom": 8, "magnetic_order": "none"}, "run_times": {"this_property": ["Our DFT code, r²SCAN single point with Bader charges (6 atoms, 972 k-points): 26 s on 4 vCPUs (Intel Xeon)."]}}